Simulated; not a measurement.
{"material": "amorphous Si₀.₈Al₀.₂O₁.₉ on monolayer WS₂", "family": "amorphous insulators on monolayer channels", "design": {"channel": "WS2", "host": "Si", "guest": "Al", "share": 0.2, "nitrogen": 0}, "what": "one periodic stack of amorphous Si₀.₈Al₀.₂O₁.₉ and monolayer WS₂, with two interfaces", "formula": "Al8W12H8O80S24Si32", "method": "A stack is periodic, with one perfect trigonal prismatic sheet of 12 formula units between the two faces of a film of the insulator. The film was melted and quenched alone by the learned potential PET-MAD, with every mass set to 25 u, and four hydrogens on each face, which extra anions balance (two H₂O in an oxide). Restraints kept it within 21 Å, the anions apart, and each hydrogen on an anion near its face. That potential, with D3's dispersion, laid the sheet on the film and set the stack's height. Then r²SCAN+rVV10 relaxed its atoms for up to about eight steps at Γ, and r²SCAN at one other k-point lined up the sheet and the film's middle by the potentials at their atoms. The insulator's edges are medians over 6 cells of the glass alone, which PET-MAD quenched and r²SCAN relaxed. They are from PBE0 with 1/ε∞ of exact exchange, in one snapshot of PET-MAD's zero-point and 300 K vibrations. The sheet is cut from the 2H crystal, as r²SCAN+rVV10 relaxes that. Its edges are the free sheet's in HSE06, each moved as spin–orbit coupling moves r²SCAN's. The code is our DFT code, but for the crystal, the spin–orbit shifts and the glass's ε∞, which are VASP's.", "check_against_measurements": {"summary": "This method failed its check, against 20 barriers for holes by photoemission on MoS₂ and WS₂ of one or more layers. A change of insulator was 1.31 eV off (root mean square), where 0.5 was allowed and predicting no change gives 1.28. The values were 1.0 eV off, and the worst, one each of TiO₂ and ZnO, 2.5 eV. Three changes of channel on silica were 0.95 eV off, against 0.57. Six conduction edges by internal photoemission were from 0.4 eV too low to 1.4 eV too high. These figures are from before hydrogen was tethered to the anions in the melt. The channel's gap, which the barrier for electrons subtracts, is unchecked, as are the density, the permittivity and the bonds.", "properties": {}}, "caveats": ["The barriers rest on the dipoles of the film's faces, which the potential and the assumed amount of hydrogen set, and the standard errors leave that out. The potential feels no long-range field, and nothing keeps a film unpolarised. So a stack's barriers are for the film's middle, between faces whose own can differ by 2 eV. An insulator that is grown on a sheet may meet it quite differently, and its screening of the sheet's gap isn't included.", "A stack has a gap if r²SCAN gives it over 0.3 eV at its one k-point. The others are averaged in, and the mean is unsound if they are the majority.", "By our own rule, a cell is partly crystallised if its cations' strongest Bragg peak is over half a perfect crystal's. Glassy ones have 0.15 to 0.4 of it, and some lie between.", "The hybrid's gaps of these glasses can miss those of real films by about 2 eV either way. Silica's is 9.9 eV against a measured 8.9 (Afanas'ev and Stesmans, 2000).", "The quick quench leaves defects in some films, such as molecules of water, or silicon with under four anions."], "against_photoemission": "This very pair wasn't compared. In the check's SiO₂ on monolayer WS₂, the barrier for holes is 0.97 eV above one group's measured value. In the check's SiO₂ on multilayer WS₂, the insulator's conduction edge over the channel's valence edge is 0.59 eV above one group's measured value, and the barrier for holes is 0.85 eV above one group's measured value. This design may miss by another amount.", "this_stack": {"electron_barrier_ev": 3.281, "hole_barrier_ev": 3.606, "r2scan_gap_at_one_k_point_ev": 2.483}, "mean_of_all_stacks": {"electron_barrier_ev": 2.526, "hole_barrier_ev": 4.361, "percent_with_a_gap": 93.75}, "partly_crystallised": false, "strongest_bragg_peak_of_the_cations": 0.207, "closest_pair_across_without_hydrogen": {"atoms": "S–O", "angstrom": 2.96}, "hydrogens_on_no_anion": 0, "oxygens_with_two_or_more_hydrogens": 1, "silicons_with_under_four_anions": 0, "quench_ps": 13.8, "structure_from_learned_potential": {"lattice_angstrom": [[10.97, 0.0, 0.0], [-5.485, 9.5, 0.0], [0.0, 0.0, 24.784]], "sites_fractional": [["W", 0.159, 0.6603, 0.0596], ["S", 0.8245, 0.3252, 0.9966], ["S", 0.8257, 0.3265, 0.1224], ["W", 0.3245, 0.9917, 0.0605], ["S", 0.9925, 0.6589, 0.9962], ["S", 0.9916, 0.6591, 0.1222], ["W", 0.1587, 0.1593, 0.0598], ["S", 0.8258, 0.8257, 0.996], ["S", 0.8252, 0.8258, 0.1221], ["W", 0.3265, 0.4924, 0.0596], ["S", 0.9931, 0.16, 0.996], ["S", 0.9917, 0.1595, 0.1226], ["W", 0.4925, 0.8263, 0.0589], ["S", 0.1601, 0.4933, 0.9976], ["S", 0.1576, 0.4918, 0.1216], ["W", 0.4919, 0.3259, 0.0601], ["S", 0.1599, 0.9932, 0.9967], ["S", 0.1578, 0.9925, 0.123], ["W", 0.6593, 0.6592, 0.059], ["S", 0.3261, 0.3259, 0.9968], ["S", 0.3257, 0.327, 0.123], ["W", 0.8265, 0.9929, 0.059], ["S", 0.4922, 0.6588, 0.996], ["S", 0.4932, 0.6608, 0.1212], ["W", 0.6588, 0.1591, 0.0599], ["S", 0.3254, 0.8266, 0.9966], ["S", 0.3264, 0.8251, 0.1227], ["W", 0.8251, 0.4923, 0.0592], ["S", 0.4903, 0.1578, 0.9982], ["S", 0.4927, 0.1597, 0.1233], ["W", 0.9925, 0.8263, 0.0593], ["S", 0.6578, 0.4911, 0.9964], ["S", 0.6596, 0.4936, 0.1223], ["W", 0.991, 0.3245, 0.0593], ["S", 0.6591, 0.9937, 0.9962], ["S", 0.6596, 0.9923, 0.1219], ["O", 0.7284, 0.8216, 0.2679], ["O", 0.7585, 0.6835, 0.7769], ["O", 0.4425, 0.0226, 0.6008], ["Si", 0.3717, 0.1082, 0.6369], ["Si", 0.179, 0.8709, 0.7204], ["Si", 0.7042, 0.9719, 0.5164], ["Si", 0.8665, 0.9147, 0.3115], ["O", 0.7119, 0.6076, 0.3186], ["O", 0.605, 0.4036, 0.4245], ["Si", 0.388, 0.158, 0.7542], ["O", 0.4295, 0.4297, 0.6281], ["O", 0.2085, 0.6107, 0.3799], ["O", 0.9696, 0.5145, 0.6157], ["Si", 0.3802, 0.5237, 0.258], ["O", 0.459, 0.7264, 0.7301], ["Si", 0.8149, 0.44, 0.644], ["O", 0.0153, 0.788, 0.7141], ["O", 0.7287, 0.284, 0.6135], ["O", 0.981, 0.3674, 0.3779], ["O", 0.5596, 0.9308, 0.3624], ["Al", 0.8829, 0.813, 0.7367], ["O", 0.986, 0.8023, 0.5487], ["Si", 0.9341, 0.0883, 0.7848], ["Si", 0.039, 0.3239, 0.8401], ["O", 0.2778, 0.4546, 0.7388], ["O", 0.0678, 0.6592, 0.2993], ["O", 0.4665, 0.3709, 0.3308], ["Si", 0.3423, 0.0597, 0.3528], ["O", 0.244, 0.1432, 0.6263], ["O", 0.562, 0.8199, 0.5255], ["Si", 0.3433, 0.2908, 0.5917], ["O", 0.8445, 0.977, 0.5377], ["O", 0.3496, 0.275, 0.7718], ["Si", 0.9041, 0.4305, 0.768], ["O", 0.4247, 0.5519, 0.5031], ["O", 0.9996, 0.6835, 0.3909], ["Si", 0.5763, 0.2473, 0.4366], ["O", 0.4913, 0.5873, 0.807], ["O", 0.7721, 0.3388, 0.8065], ["Si", 0.2989, 0.3007, 0.3292], ["Al", 0.6313, 0.4479, 0.3579], ["Si", 0.2607, 0.4531, 0.5161], ["O", 0.447, 0.0705, 0.3057], ["O", 0.5899, 0.9571, 0.2494], ["Al", 0.8821, 0.8488, 0.5095], ["Si", 0.5219, 0.771, 0.6699], ["Si", 0.6222, 0.3014, 0.8305], ["O", 0.081, 0.1737, 0.7519], ["O", 0.4282, 0.1293, 0.4078], ["O", 0.1854, 0.7918, 0.8544], ["O", 0.0035, 0.5875, 0.7922], ["O", 0.7667, 0.1992, 0.3115], ["Al", 0.0777, 0.8534, 0.4235], ["O", 0.502, 0.1671, 0.7971], ["Si", 0.6538, 0.8956, 0.4013], ["Si", 0.5789, 0.5257, 0.6584], ["O", 0.47, 0.6258, 0.3104], ["Si", 0.1425, 0.7052, 0.3576], ["O", 0.2247, 0.8876, 0.3673], ["O", 0.9547, 0.0716, 0.2867], ["O", 0.1696, 0.4263, 0.4608], ["O", 0.1791, 0.8409, 0.4737], ["O", 0.5941, 0.6804, 0.651], ["Si", 0.0345, 0.4862, 0.5589], ["Si", 0.3297, 0.8536, 0.614], ["O", 0.6126, 0.2633, 0.8939], ["O", 0.9466, 0.3217, 0.5462], ["O", 0.9522, 0.8327, 0.3139], ["O", 0.7969, 0.4501, 0.3392], ["Si", 0.0931, 0.7568, 0.5259], ["O", 0.2754, 0.3583, 0.2699], ["O", 0.5646, 0.7366, 0.4258], ["O", 0.0193, 0.4121, 0.8872], ["Al", 0.5866, 0.1795, 0.5633], ["O", 0.6851, 0.0849, 0.5539], ["O", 0.965, 0.9021, 0.4465], ["Si", 0.606, 0.5492, 0.7825], ["Al", 0.5952, 0.053, 0.313], ["O", 0.1981, 0.5172, 0.5604], ["O", 0.8864, 0.1499, 0.6483], ["O", 0.9327, 0.1525, 0.8436], ["O", 0.6355, 0.936, 0.6675], ["Al", 0.8372, 0.2011, 0.5917], ["Si", 0.3738, 0.6008, 0.7722], ["O", 0.3912, 0.7586, 0.6343], ["O", 0.7156, 0.5128, 0.6391], ["O", 0.5616, 0.4852, 0.7219], ["O", 0.212, 0.7801, 0.5714], ["O", 0.3027, 0.5967, 0.2269], ["O", 0.8027, 0.0633, 0.7491], ["O", 0.8472, 0.4261, 0.7076], ["O", 0.7107, 0.6989, 0.5029], ["Si", 0.8202, 0.3164, 0.3591], ["Si", 0.1701, 0.6905, 0.8042], ["Si", 0.5675, 0.6956, 0.4894], ["O", 0.2598, 0.313, 0.5432], ["Al", 0.9072, 0.6535, 0.325], ["Si", 0.2251, 0.31, 0.7723], ["O", 0.7864, 0.9121, 0.3661], ["O", 0.2227, 0.3626, 0.3687], ["O", 0.2371, 0.7795, 0.7493], ["Si", 0.6194, 0.6579, 0.2826], ["O", 0.5335, 0.5618, 0.2291], ["O", 0.9329, 0.9366, 0.797], ["O", 0.57, 0.2129, 0.4984], ["O", 0.0022, 0.3609, 0.7801], ["O", 0.607, 0.4389, 0.8252], ["O", 0.02, 0.5866, 0.515], ["O", 0.2387, 0.0139, 0.7547], ["O", 0.4523, 0.1739, 0.6935], ["O", 0.8552, 0.9059, 0.6883], ["O", 0.7066, 0.2404, 0.4069], ["O", 0.4674, 0.2426, 0.5891], ["O", 0.1946, 0.3409, 0.8343], ["Si", 0.1461, 0.4415, 0.397], ["O", 0.2642, 0.9204, 0.6614], ["O", 0.2707, 0.623, 0.8131], ["Si", 0.8001, 0.0156, 0.6854], ["O", 0.2452, 0.1323, 0.338], ["O", 0.7131, 0.0046, 0.4522], ["H", 0.917, 0.133, 0.2942], ["H", 0.497, 0.8897, 0.2364], ["H", 0.2175, 0.5874, 0.2424], ["H", 0.6443, 0.9059, 0.2526], ["H", 0.1246, 0.7502, 0.8851], ["H", 0.8732, 0.8774, 0.8258], ["H", 0.5882, 0.1689, 0.9033], ["H", 0.0858, 0.4451, 0.917]]}, "structure_after_r2scan": {"lattice_angstrom": [[10.97, 0.0, 0.0], [-5.485, 9.5, 0.0], [0.0, 0.0, 24.784]], "sites_fractional": [["W", 0.1553, 0.6459, 0.06], ["S", 0.8215, 0.3113, 0.9962], ["S", 0.8216, 0.3117, 0.1232], ["W", 0.3205, 0.9775, 0.0606], ["S", 0.9888, 0.6454, 0.9963], ["S", 0.988, 0.645, 0.123], ["W", 0.1555, 0.1456, 0.06], ["S", 0.8225, 0.8118, 0.9958], ["S", 0.8213, 0.8118, 0.1227], ["W", 0.323, 0.4787, 0.0597], ["S", 0.9897, 0.1458, 0.996], ["S", 0.9877, 0.1445, 0.123], ["W", 0.4885, 0.8122, 0.0588], ["S", 0.1561, 0.4792, 0.9976], ["S", 0.1542, 0.4773, 0.1225], ["W", 0.4886, 0.3122, 0.0601], ["S", 0.1554, 0.9789, 0.9967], ["S", 0.154, 0.9783, 0.1236], ["W", 0.6556, 0.6452, 0.0591], ["S", 0.3223, 0.3117, 0.9965], ["S", 0.3224, 0.3126, 0.1235], ["W", 0.8223, 0.9785, 0.059], ["S", 0.4886, 0.645, 0.9957], ["S", 0.4899, 0.6473, 0.1217], ["W", 0.6554, 0.1454, 0.0597], ["S", 0.3209, 0.8124, 0.9964], ["S", 0.3227, 0.8115, 0.1234], ["W", 0.8217, 0.478, 0.0594], ["S", 0.4857, 0.1429, 0.9979], ["S", 0.4888, 0.1452, 0.1235], ["W", 0.9884, 0.812, 0.0597], ["S", 0.655, 0.4778, 0.9961], ["S", 0.6561, 0.4794, 0.1229], ["W", 0.9873, 0.3108, 0.0597], ["S", 0.6556, 0.9794, 0.9957], ["S", 0.6558, 0.9782, 0.1221], ["O", 0.7382, 0.8258, 0.2687], ["O", 0.7617, 0.6873, 0.7767], ["O", 0.4444, 0.0259, 0.6016], ["Si", 0.372, 0.1102, 0.6379], ["Si", 0.1792, 0.8749, 0.7201], ["Si", 0.702, 0.9732, 0.5164], ["Si", 0.8638, 0.9129, 0.3176], ["O", 0.7177, 0.6077, 0.3181], ["O", 0.608, 0.4075, 0.4249], ["Si", 0.3887, 0.1614, 0.7546], ["O", 0.4268, 0.4308, 0.6296], ["O", 0.2128, 0.6135, 0.3792], ["O", 0.9677, 0.5201, 0.613], ["Si", 0.388, 0.5286, 0.2586], ["O", 0.4646, 0.734, 0.7297], ["Si", 0.8144, 0.4448, 0.6423], ["O", 0.0157, 0.7931, 0.7133], ["O", 0.7287, 0.2875, 0.6127], ["O", 0.9857, 0.3694, 0.38], ["O", 0.552, 0.9304, 0.3619], ["Al", 0.8832, 0.8178, 0.7362], ["O", 0.9842, 0.8052, 0.5459], ["Si", 0.9351, 0.0961, 0.7824], ["Si", 0.0408, 0.3315, 0.8379], ["O", 0.282, 0.4616, 0.7372], ["O", 0.0697, 0.6632, 0.3], ["O", 0.4704, 0.3725, 0.3312], ["Si", 0.3465, 0.0635, 0.3516], ["O", 0.2432, 0.1451, 0.6289], ["O", 0.5622, 0.8215, 0.529], ["Si", 0.3401, 0.2914, 0.5936], ["O", 0.8461, 0.9837, 0.5356], ["O", 0.3508, 0.2798, 0.7704], ["Si", 0.9062, 0.4377, 0.7662], ["O", 0.4285, 0.5516, 0.5093], ["O", 0.0063, 0.6865, 0.3927], ["Si", 0.5789, 0.2512, 0.4373], ["O", 0.4938, 0.5915, 0.8063], ["O", 0.7732, 0.3439, 0.8037], ["Si", 0.3029, 0.3039, 0.3295], ["Al", 0.635, 0.4493, 0.3579], ["Si", 0.262, 0.4554, 0.5181], ["O", 0.4495, 0.0747, 0.3036], ["O", 0.5961, 0.9604, 0.25], ["Al", 0.8854, 0.8576, 0.506], ["Si", 0.523, 0.7755, 0.6688], ["Si", 0.6255, 0.3047, 0.8302], ["O", 0.0827, 0.1802, 0.7497], ["O", 0.4352, 0.1332, 0.406], ["O", 0.1872, 0.7951, 0.8537], ["O", 0.0053, 0.5939, 0.7911], ["O", 0.7682, 0.199, 0.3153], ["Al", 0.0837, 0.8612, 0.4219], ["O", 0.4998, 0.17, 0.7987], ["Si", 0.6365, 0.8865, 0.4022], ["Si", 0.5786, 0.5293, 0.6581], ["O", 0.4786, 0.6306, 0.311], ["Si", 0.1469, 0.7087, 0.3578], ["O", 0.2302, 0.8913, 0.367], ["O", 0.9519, 0.0757, 0.2993], ["O", 0.1779, 0.4337, 0.4615], ["O", 0.1844, 0.851, 0.4733], ["O", 0.5933, 0.6834, 0.6496], ["Si", 0.0344, 0.4914, 0.5569], ["Si", 0.33, 0.8574, 0.6138], ["O", 0.6321, 0.2668, 0.8923], ["O", 0.9445, 0.3275, 0.5436], ["O", 0.9556, 0.8371, 0.3205], ["O", 0.8012, 0.4514, 0.3415], ["Si", 0.0953, 0.7636, 0.5245], ["O", 0.2812, 0.3634, 0.2705], ["O", 0.5387, 0.7314, 0.4288], ["O", 0.0231, 0.4223, 0.8845], ["Al", 0.5852, 0.1819, 0.5634], ["O", 0.6846, 0.0891, 0.5528], ["O", 0.9745, 0.9151, 0.4445], ["Si", 0.6088, 0.5532, 0.7823], ["Al", 0.5957, 0.055, 0.3129], ["O", 0.1968, 0.5201, 0.5611], ["O", 0.8889, 0.1541, 0.6453], ["O", 0.9337, 0.1605, 0.841], ["O", 0.6371, 0.9403, 0.665], ["Al", 0.8378, 0.2059, 0.5894], ["Si", 0.3779, 0.6068, 0.7712], ["O", 0.3896, 0.7612, 0.6343], ["O", 0.7135, 0.5155, 0.637], ["O", 0.565, 0.4902, 0.7214], ["O", 0.2119, 0.7865, 0.5711], ["O", 0.3123, 0.6027, 0.2272], ["O", 0.805, 0.0726, 0.7461], ["O", 0.8509, 0.4351, 0.7056], ["O", 0.7134, 0.7101, 0.4975], ["Si", 0.8243, 0.3186, 0.3623], ["Si", 0.1724, 0.695, 0.8032], ["Si", 0.5635, 0.6976, 0.491], ["O", 0.2554, 0.3129, 0.5454], ["Al", 0.9108, 0.6564, 0.3271], ["Si", 0.2271, 0.3161, 0.7704], ["O", 0.7641, 0.8856, 0.3692], ["O", 0.2275, 0.3661, 0.3692], ["O", 0.2387, 0.7838, 0.748], ["Si", 0.6274, 0.6622, 0.2827], ["O", 0.5407, 0.5653, 0.2297], ["O", 0.9313, 0.9434, 0.7953], ["O", 0.5629, 0.2134, 0.499], ["O", 0.0056, 0.3694, 0.7778], ["O", 0.6074, 0.441, 0.8245], ["O", 0.0256, 0.5941, 0.5126], ["O", 0.2388, 0.0176, 0.7545], ["O", 0.4551, 0.1764, 0.6943], ["O", 0.8552, 0.9102, 0.6876], ["O", 0.7146, 0.2468, 0.4115], ["O", 0.4642, 0.2437, 0.5896], ["O", 0.1959, 0.3467, 0.8323], ["Si", 0.1519, 0.4455, 0.3976], ["O", 0.2646, 0.9246, 0.6611], ["O", 0.2743, 0.6292, 0.8117], ["Si", 0.8018, 0.0209, 0.6831], ["O", 0.2481, 0.1351, 0.3379], ["O", 0.7017, 0.9988, 0.452], ["H", 0.9069, 0.1319, 0.3045], ["H", 0.5036, 0.8917, 0.2368], ["H", 0.2198, 0.5824, 0.2386], ["H", 0.6528, 0.9121, 0.2524], ["H", 0.1123, 0.7581, 0.8797], ["H", 0.8765, 0.8886, 0.8259], ["H", 0.5454, 0.2003, 0.9103], ["H", 0.0819, 0.4468, 0.9165]]}, "definitions": "The barrier for holes is the channel's valence edge less the insulator's, and that for electrons is the insulator's conduction edge less the channel's. By our own rule, the glass's valence edge passes over one filled level for every 20 anions, which in oxides usually puts it 0.2 to 0.7 eV under the highest, and with nitrogen can put it further. Its conduction edge passes over up to as many empty levels that are spread over fewer than ten atoms.", "run_times": ["r²SCAN and HSE06 on the channel in our DFT code, 2 runs (3 to 12 atoms): 22 to 28 s each on 16 vCPUs (AMD EPYC, Intel Xeon).", "melt, quench and vibrations of the glass with PET-MAD, 6 runs (116 atoms): 2,184 to 2,346 s each on 4 vCPUs (AMD EPYC).", "r²SCAN relaxation of the glass in our DFT code, 6 runs (116 atoms): 107 to 225 s each on 16 vCPUs (AMD EPYC, Intel Xeon).", "levels of the glass in our DFT code, once with HSE06 and twice with dielectric-dependent PBE0, 6 runs (116 atoms): 189 to 423 s each on 16 vCPUs (AMD EPYC).", "melt and quench of the film with PET-MAD, 16 runs (128 atoms): 1,757 to 4,243 s each on 4 vCPUs (AMD EPYC).", "relaxation of the sheet on the film with PET-MAD and D3, 16 runs (164 atoms): 246 to 964 s each on 4 vCPUs (AMD EPYC, Intel Xeon).", "r²SCAN+rVV10 relaxation of the stack in our DFT code, 16 runs (164 atoms): 51 to 255 s each on 16 vCPUs (AMD EPYC, Intel Xeon)."]}